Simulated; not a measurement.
{"step": "TiCl4* + Si* → TiCl3* + SiCl*", "face": "Ti₅Si₃(0001)", "about": "Part of a network of reactions for the thermal atomic layer deposition of Ti5Si3 on itself. The slab was cut from the crystal at rev-vdW-DF2's lattice (a = 7.444, c = 5.105 Å), and is 7.7 Å thick, with its lowest 53% of atoms held and Si and Ti outermost. In rev-vdW-DF2 it had the lowest surface energy of 13 endings of 3 low-index faces that aren't polar, each in its smallest cell, at chemical potentials midway between those of the film's equilibria with its two neighbouring solids. It's a magnet in rev-vdW-DF2, with up to 0.3 μB on an atom, and the learned potentials that proposed its structures take no spin. In rev-vdW-DF2's tests of this slab with Cl, CO and an adatom, a finer k-mesh than the energies' moved an energy of adsorption by up to 0.005 eV (0.2%), and more held layers by 0.08 eV (3.8%), where the percentages are of those energies' mean size. The moments lie in the slab's held underside, and the calculated crystal has none. They vary by a few μB a cell with the method and the k-mesh, at little cost in energy. r²SCAN+rVV10 would make the clean slab a stronger magnet, and 10 meV an atom lower than without spin, but that state isn't used.", "method": "Plane-wave PAW DFT in our DFT code. rev-vdW-DF2 made the structures and vibrations, from starts that learned potentials proposed, and r²SCAN+rVV10, optB88-vdW and RPBE are single points on those structures. optB88-vdW is close kin to rev-vdW-DF2, so their agreement shows little, and RPBE has no dispersion, so it binds large fragments too weakly. A star marks what is adsorbed. Each fragment is alone in its cell on a clean face, where a film that grows is crowded and rough. Energies are electronic, with no zero-point energy unless they say so. The slab is Ti54Si36, with its lowest 48 atoms held, in a cell of 1.44 nm² by 25 Å, with a dipole correction. Its k-mesh is 2×2 shifted for structures and 3×3 shifted for energies, which are extrapolated from a Gaussian smearing of 0.2 eV. Each energy had a search for lower electronic states. rev-vdW-DF2's also tested for a magnet, and the other methods have spin only where it found one. Wavenumbers are with the slab held still, so by the reduced mass the stretch of a bond to one of its atoms is too low, by up to about half where that atom is much the lighter. Reactants and products are each at their lowest found, and apart, from runs that aren't among those timed here. For a metal complex that any cycle doses, a whole silane, H2, O2, O3 and N2O, that is only among the forms in which it lands from the gas. Atoms count as bonded within 1.22 times the sum of their covalent radii plus 0.1 Å, and hollows of different stacking aren't told apart.", "search": "The learned potential PET-MAD began 18 scans and 40 guesses with the bonds half made, and refined the lowest, which it also tried at 24 other places. Another learned potential climbed from 32 copies of the lowest tops. DFT tried 1 of the lowest paths, and a lower one may exist. Moves between sites and conformers are taken to be faster than the step. One calculator jumped between all these structures, which is the likely cause of any warning on its trajectory's energy.", "known_errors": ["Against 15 barriers of small molecules on Ru, Rh, Ir and NiAl, derived from measurements (three are those of functionals that match molecular beams, one of them RPBE), the mean absolute error was 0.41 eV (46% of the mean size) in rev-vdW-DF2, 0.50 (55%) in r²SCAN+rVV10, 0.35 (39%) in optB88-vdW and 0.16 (18%) in RPBE. On average rev-vdW-DF2 put the 7 from the gas 0.56 eV (77%) too low, the 5 splittings on the surface 0.29 eV (31%) too low and the 3 recombinations 0.28 eV (22%) too high. In rev-vdW-DF2, 29 differences between them of over 0.2 eV (0.87 on average) were 58% off, and 86% had the right sign. So rev-vdW-DF2 missed our pass mark (0.2 eV and 25%, with differences under 50% off and 85% right in sign). RPBE met it. Trends between faces are barely tested. No measured case had a halogen, a precursor or a large ligand, or was on Mo or a silicide.", "In all 26 whole reactions that were checked against tabulated enthalpies (of metal halides, carbonyls and RuO₄), all four methods put the way from the gaseous precursor to the film too far uphill, by a mean 1.6 to 1.9 eV a molecule (47% to 57% of the mean size). Their spread doesn't show this error, and how it's shared among the steps is unknown.", "A random 162 steps were searched again on PET-MAD alone, about three times as hard and from another seed. In rev-vdW-DF2 its top was over 0.1 eV lower (about 14% of a typical barrier) in 24, and that much higher in 11. Only 10 of the lower ones were converged saddles that lead to the products, and those were at most 0.5 eV lower.", "As a test of the program alone, VASP made r²SCAN+rVV10 single points on the same structures for 1099 steps of smaller fragments without spin. Its barriers differed from our DFT code's by a mean 0.004 eV (0.6% of their mean size), and by at most 0.03."], "outcome": "On the lowest proposed path DFT couldn't converge this step's saddle, so the barrier is only an estimate, which may be too high or too low. The top is no stationary point: DFT relaxed it with its reacting coordinates held where PET-MAD's path was highest, and with springs on any other bond within the adsorbate that was about to part. ", "reaction_energy_eV": {"rev-vdW-DF2": -0.82, "r²SCAN+rVV10": -0.77, "optB88-vdW": -0.72, "RPBE": -0.7, "range": "0.12 eV, 16% of their mean size (0.10 eV without RPBE)", "signs": "agree"}, "in_rev-vdW-DF2": {"apart": {"TiCl4*": "Ti to 1 Si and 2 Ti; Cl to 1 Ti (×3)", "Si*": "Si to 1 Si and 3 Ti", "TiCl3*": "Ti to 3 Si and 4 Ti; Cl to 1 Ti (×3)", "SiCl*": "Si to 1 Si and 3 Ti; Cl to 1 Ti"}, "at_the_top": {"bonds_to_the_slab_Å": {"Ti1–Si(s)": [2.78, 2.92, 3.17], "Ti1–Ti(s)": [2.97, 3.19, 3.36], "Cl2–Ti(s)": [2.34], "Cl3–Ti(s)": [2.45], "Cl5–Ti(s)": [2.37], "Si6–Ti(s)": [2.49, 2.5, 2.66]}, "own_bonds_Å": {"Ti1–Cl2": 2.45, "Ti1–Cl3": 2.94, "Ti1–Cl4": 2.29, "Ti1–Cl5": 2.48, "Cl3–Si6": 2.25}, "bader_charge_e": -1.19, "bader_charges_e": {"Ti1": 1.55, "Cl2": -0.6, "Cl3": -0.71, "Cl4": -0.54, "Cl5": -0.63, "Si6": -0.26}, "work_function_eV": {"clean": 4.54, "with_it": 5.24}, "d_band_centre_of_the_bonded_atoms_when_clean_eV": 0.99, "moment_of_the_cell_μB": {"clean": 2.07, "with_it": 2.97}, "largest_move_of_a_slab_atom_Å": 0.28, "wavenumbers_cm-1": "21i 42 70 74 78 101 124 142 152 171 175 202 233 244 273 284 331 360", "structure_Å": "Ti1 0.00 0.00 1.77; Cl2 -0.10 -2.41 2.24; Cl3 2.05 2.03 2.36; Cl4 0.45 0.00 4.01; Cl5 -2.12 1.12 2.37; Si6 2.08 4.15 1.59; Ti(s) -0.01 0.19 -1.19; Ti(s) 0.45 -2.60 -0.03; Ti(s) -2.65 1.15 0.06; Si(s) 2.09 -0.63 0.05; Si(s) -1.85 -1.24 -0.13; Si(s) -0.41 2.48 -0.15; Ti(s) 2.13 2.09 -0.09; Ti(s) 0.47 4.86 -0.16; Ti(s) 3.73 4.83 -0.17"}}, "doubts": ["Some of these results are doubtful; see the notes after them."], "notes_on_the_results": {"doubts": ["TiCl4* has no spin in r²SCAN+rVV10, which would make the slab a stronger magnet. Its energy includes rev-vdW-DF2's change with spin less the clean slab's, of -0.01 eV.", "TiCl4* had the program's warning on its electronic state: unconfirmed state.", "Si* has no spin in r²SCAN+rVV10, which would make the slab a stronger magnet. Its energy includes rev-vdW-DF2's change with spin less the clean slab's, of -0.01 eV.", "Si* had the program's warning on its electronic state: unconfirmed state.", "TiCl3* has no spin in r²SCAN+rVV10, which would make the slab a stronger magnet. Its energy includes rev-vdW-DF2's change with spin less the clean slab's, of -0.03 eV.", "TiCl3* had the program's warning on its electronic state: changed order, unconfirmed state.", "SiCl* has no spin in r²SCAN+rVV10, which would make the slab a stronger magnet. Its energy includes rev-vdW-DF2's change with spin less the clean slab's, of -0.01 eV.", "SiCl* had the program's warning on its electronic state: unconfirmed state.", "The top has no spin in r²SCAN+rVV10, which would make the slab a stronger magnet. Its energy includes rev-vdW-DF2's change with spin less the clean slab's, of -0.03 eV.", "The top had the program's warning on its electronic state: unconfirmed state."]}, "run_times": ["a search for a fragment's poses with the learned potential PET-MAD (95 atoms): 1,214 s on 16 vCPUs (AMD EPYC).", "a search for a step's saddles with the learned potential PET-MAD (96 atoms): 1,127 s on 16 vCPUs (AMD EPYC).", "rev-vdW-DF2 search for a saddle and its ends in our DFT code, with the learned potential PET-MAD choosing the steps (96 atoms): 3,443 s on 16 vCPUs (AMD EPYC).", "rev-vdW-DF2 relaxation of a slab in our DFT code (90 atoms): 360 s on 16 vCPUs (AMD EPYC).", "rev-vdW-DF2 single point on a slab in our DFT code, with a search for lower electronic states, 5 runs (90 to 96 atoms): 38 to 9,352 s each on 16 vCPUs (AMD EPYC, Intel Xeon).", "r²SCAN+rVV10 single point on a slab in our DFT code, with a search for lower electronic states, 2 runs (90 to 96 atoms): 334 to 383 s each on 16 vCPUs (Intel Xeon).", "optB88-vdW single point on a slab in our DFT code, with a search for lower electronic states, 2 runs (90 to 96 atoms): 644 to 889 s each on 16 vCPUs (AMD EPYC).", "RPBE single point on a slab in our DFT code, with a search for lower electronic states, 2 runs (90 to 96 atoms): 896 to 1,175 s each on 16 vCPUs (AMD EPYC).", "searches for saddles and their ends with a learned potential, and not DFT (96 atoms): 27 s on one shared H100.", "rev-vdW-DF2 force constants of an adsorbate by finite differences in our DFT code (96 atoms): 2,447 s on 16 vCPUs (Intel Xeon)."]}